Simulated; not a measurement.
{"material": "C49-TiSi₂ on CdZnTe₂(001)", "family": "semiconductors under one contact", "design": {"semiconductor": "CdZnTe2", "face": "(001)", "contact": "C49-TiSi2"}, "name": "C49-TiSi₂ on CdZnTe₂(001)", "semiconductor": "CdZnTe2", "semiconductor_face": "(001)", "contact": "C49-TiSi2", "contact_structure": "C49", "contact_space_group": "Cmcm", "spin": "none, so any magnetic order is left out", "terminating_element": null, "segregated_element": null, "method": "Periodic cells of alternating semiconductor and contact, each with two interfaces and its own orientation of the contact, which takes the strain. The learned potential PET-MAD chose each cell's endings and arrangement. Our DFT code then relaxed all but the semiconductor's middle in r²SCAN (PAW, 480 eV). A barrier joins r²SCAN's Fermi level to the bulk's HSE06 band edges through the electrostatic potential in that middle, with spin–orbit coupling in the valence edge. It and the interface energy are means of the cell's two interfaces. The interface energy is against the bulk semiconductor and the strained contact, whose strain energy is the learned potential's, at the chemical potentials given, which are in the middle of any range that is left free, and against the pure element for any added atoms. That with no reservoir has each cell at the potentials that favour it least, of those that the two crystals allow with the difference between the two mixed elements held as given. A relaxation has settled once its forces are under 0.12 eV/Å and the next step promises under 0.03 eV, or once they are under 0.35 eV/Å and two steps have gained under 0.03 eV.", "check_against_measurements": {"summary": "The calculated electron barriers were compared with 84 published values, for cleanly laid metals and a few silicides on 16 semiconductors, and their difference between two semiconductors under one contact was 0.42 eV off (root mean square), or 0.38 eV without two partly finished cases. Diamond, SiC, GaN and ZnO were then set aside, as their barriers had been 0.6 to 1.2 eV off in separate checks of changing the contact, and on the other eleven it was 0.30 eV off, against 0.58 eV for predicting none, with barriers that were 0.16 eV too low on average, and nearly 0.4 eV on ZnS, ZnTe and CdTe. The difference between two contacts on one III–V crystal was worse than predicting none, and so was that between two nitrides or other such compounds on Si or Ge. On Ge, counting a later comparison, six of the seven contacts that were calculated under 0.35 eV measure 0.49 to 0.60. The ordered alloys, InAs, GaSb, AlSb, AlP, BP, BAs, BeTe, CdSe, the polar faces of CdS, compound contacts on any of these but Si and Ge, hole barriers, interface energies and the effect of changing the face are unchecked.", "properties": {"electron barrier": {"bar": "missed, with an error in a change of 0.42 eV, against a bar of 0.40 and 1.50 for predicting no change, once two partly finished cases are counted", "least_change_taken_as_resolved": "0.45 eV"}}, "failed": {"a barrier's change between two contacts on one III–V crystal": "an error in a change of 0.22 eV, against a bar of 0.40 and 0.17 for predicting no change", "a barrier's change between two nitrides or other such compounds on Si or Ge": "an error in a change of 0.36 eV, against a bar of 0.40 and 0.26 for predicting no change"}}, "notes": ["every interface is clean and at 0 K; the search lets the outer 3 to 4 Å of each crystal mix, which for a reactive metal can take up most or all of the contact, as that may be only 11 Å thick", "the search is short and can miss the lowest arrangement, and the barriers have no image lowering or band bending", "the k-mesh is shifted to leave out the zone's centre, so states at a band's very edge aren't sampled; a negative barrier means that the Fermi level lies in the band, and its size is rough", "VASP supplied the band edges' small steps from the k-mesh to the true extrema, and the spin–orbit shift", "the two mixed elements' chemical potentials differ as the energies of formation of CdTe and ZnTe do, or as nearly as the contact allows", "CdZnTe₂ is an ordered crystal, which stands for the alloy with equal parts", "a parent compound's calculated gap is 0.2 to 0.4 eV too narrow, so this crystal's is probably narrower than the real alloy's"], "caution": "Some of these results are doubtful; see the notes after them.", "electron_barrier_eV": 0.8, "hole_barrier_eV": 0.68, "hse06_band_gap_eV": 1.48, "interface_energy_J_per_m2": 0.77, "interface_energy_with_no_reservoir_J_per_m2": 1.58, "values_are": "means over the cells", "cells_without_a_result": 0, "barrier_standard_error_eV": 0.17, "barrier_standard_error_is": "from these cells' scatter", "chemical_potentials_against_the_elements_eV": {"Cd": -0.56, "Zn": -0.56, "Te": -0.56, "Ti": -0.83, "Si": -0.41}, "cells": [{"contact_face": "(010)", "contact_strains_percent": [0.1, -0.9], "area_angstrom2": 99.8, "formula": "Cd20Si81Te46Ti48Zn19", "electron_barrier_eV": 0.97, "hole_barrier_eV": 0.51, "interface_energy_J_per_m2": 0.67, "rough_electron_barriers_at_the_semiconductors_upper_and_lower_faces_from_the_field_in_its_middle_eV": [1.22, 0.72], "depth_of_the_deepest_atom_whose_bonding_differs_from_the_bulks_angstrom": 3.5, "k_mesh": [4, 4, 1], "largest_force_eV_per_angstrom": 0.056, "relaxation_settled": true, "thickest_mixed_layer_angstrom": 0.0, "contact_atoms": 129, "contact_atoms_over_3.6_angstrom_from_the_semiconductors": 112, "structure_from_the_learned_potential": {"lattice_angstrom": [[4.468, 8.936, 0.0], [-8.936, 4.468, 0.0], [2.183, -1.303, 45.964]], "species": ["Si", "Si", "Si", "Si", "Si", "Si", "Si", "Si", "Si", "Si", "Si", "Si", "Si", "Si", "Si", "Si", "Ti", "Ti", "Ti", "Ti", "Ti", "Ti", "Ti", "Ti", "Si", "Te", "Te", "Te", "Te", "Te", "Cd", "Cd", "Cd", "Cd", "Cd", "Te", "Te", "Te", "Te", "Te", "Zn", "Zn", "Zn", "Zn", "Zn", "Te", "Te", "Te", "Te", "Te", "Cd", "Cd", "Cd", "Cd", "Cd", "Te", "Te", "Te", "Te", "Te", "Zn", "Zn", "Zn", "Zn", "Zn", "Te", "Te", "Te", "Te", "Te", "Cd", "Cd", "Cd", "Cd", "Cd", "Te", "Te", "Te", "Te", "Te", "Zn", "Zn", "Zn", "Zn", "Zn", "Te", "Te", "Te", "Te", "Te", "Cd", "Cd", "Cd", "Cd", "Cd", "Te", "Te", "Te", "Te", "Te", "Zn", "Zn", "Zn", "Zn", "Te", "Te", "Te", "Te", "Te", "Te", "Ti", "Ti", "Ti", "Ti", "Ti", "Ti", "Ti", "Ti", "Si", "Si", "Si", "Si", "Si", "Si", "Si", "Si", "Si", "Si", "Si", "Si", "Si", "Si", "Si", "Si", "Ti", "Ti", "Ti", "Ti", "Ti", "Ti", "Ti", "Ti", "Si", "Si", "Si", "Si", "Si", "Si", "Si", "Si", "Si", "Si", "Si", "Si", "Si", "Si", "Si", "Si", "Ti", "Ti", "Ti", "Ti", "Ti", "Ti", "Ti", "Ti", "Si", "Si", "Si", "Si", "Si", "Si", "Si", "Si", "Si", "Si", "Si", "Si", "Si", "Si", "Si", "Si", "Ti", "Ti", "Ti", "Ti", "Ti", "Ti", "Ti", "Ti", "Si", "Si", "Si", "Si", "Si", "Si", "Si", "Si", "Si", "Si", "Si", "Si", "Si", "Si", "Si", "Si", "Ti", "Ti", "Ti", "Ti", "Ti", "Ti", "Ti", "Ti"], "cartesian_positions_angstrom": [[-4.469, 9.181, -16.059], [2.23, 5.834, -16.038], [-2.245, 2.467, -16.04], [-2.244, 8.052, -16.026], [-1.141, 4.711, -16.018], [1.1, 3.594, -16.016], [-3.376, 5.822, -16.015], [3.371, 8.061, -16.011], [-3.333, 11.413, -16.013], [1.131, 9.161, -16.012], [-0.007, 6.935, -16.006], [-1.114, 10.291, -16.007], [-5.602, 6.946, -16.008], [-6.698, 4.709, -16.004], [0.004, 1.359, -16.001], [-4.48, 3.583, -15.987], [-6.13, 8.682, -14.115], [-0.632, 3.038, -14.109], [-2.817, 9.706, -14.109], [0.6, 10.807, -14.086], [-5.064, 5.266, -14.069], [-3.849, 13.085, -14.067], [-1.697, 6.387, -14.032], [1.703, 7.464, -14.01], [-4.973, 10.894, -13.495], [-4.015, 7.557, -12.784], [0.583, 5.097, -12.711], [2.9, 9.694, -12.702], [-0.613, 8.713, -12.658], [-2.909, 4.155, -12.643], [-7.074, 5.963, -11.869], [-2.347, 11.794, -11.787], [2.401, 6.898, -11.083], [-2.295, 6.507, -10.523], [-2.257, 2.295, -10.293], [-4.302, 11.184, -9.426], [-0.322, 11.202, -9.358], [0.289, 2.246, -9.334], [-4.736, 6.623, -9.26], [0.13, 6.743, -9.221], [-4.491, 4.443, -7.81], [-4.466, 8.914, -7.89], [0.024, -0.034, -7.875], [0.041, 4.47, -7.801], [-0.027, 9.011, -7.812], [-6.702, 4.468, -6.376], [2.234, 4.468, -6.376], [2.234, 8.936, -6.376], [-2.234, 4.468, -6.376], [-2.234, 8.936, -6.376], [-2.234, 11.169, -4.653], [-6.702, 6.702, -4.653], [2.234, 6.702, -4.653], [-2.234, 2.234, -4.653], [-2.234, 6.702, -4.653], [0.0, 11.169, -2.929], [-4.468, 6.702, -2.929], [-4.468, 11.169, -2.929], [0.0, 2.234, -2.929], [0.0, 6.702, -2.929], [-4.468, 4.468, -1.464], [-4.468, 8.936, -1.464], [0.0, 0.0, -1.464], [0.0, 4.468, -1.464], [0.0, 8.936, -1.464], [-6.702, 4.468, 0.0], [2.234, 4.468, 0.0], [2.234, 8.936, 0.0], [-2.234, 4.468, 0.0], [-2.234, 8.936, 0.0], [-2.234, 11.169, 1.724], [-6.702, 6.702, 1.724], [2.234, 6.702, 1.724], [-2.234, 2.234, 1.724], [-2.234, 6.702, 1.724], [0.0, 11.169, 3.447], [-4.468, 6.702, 3.447], [-4.468, 11.169, 3.447], [0.0, 2.234, 3.447], [0.0, 6.702, 3.447], [-4.468, 4.468, 4.912], [-4.468, 8.936, 4.912], [0.0, 0.0, 4.912], [0.0, 4.468, 4.912], [0.0, 8.936, 4.912], [-6.702, 4.468, 6.376], [2.234, 4.468, 6.376], [2.234, 8.936, 6.376], [-2.234, 4.468, 6.376], [-2.234, 8.936, 6.376], [-2.329, 11.146, 8.211], [-6.715, 6.708, 8.132], [2.363, 6.688, 8.123], [-2.21, 2.23, 8.075], [-2.215, 6.706, 8.067], [0.03, 7.055, 9.659], [0.025, 10.872, 9.763], [-0.013, 2.214, 9.84], [-4.528, 11.341, 10.013], [-4.388, 6.764, 9.972], [0.143, 4.662, 10.32], [-4.164, 4.293, 10.509], [-4.739, 10.181, 12.387], [-4.068, 7.557, 12.694], [2.754, 9.442, 12.974], [-2.883, 4.07, 12.969], [-0.792, 8.377, 12.993], [-1.896, 11.735, 13.018], [-7.148, 6.246, 13.026], [0.67, 5.103, 13.024], [0.451, 10.639, 14.342], [-0.57, 2.832, 14.341], [1.557, 7.369, 14.396], [-6.122, 8.448, 14.401], [-3.958, 12.967, 14.401], [-1.701, 6.186, 14.4], [-2.898, 9.514, 14.409], [-5.095, 5.034, 14.414], [-2.295, 2.287, 16.3], [2.189, 5.659, 16.31], [-3.43, 11.232, 16.319], [-1.158, 4.513, 16.317], [3.284, 7.886, 16.321], [-5.623, 6.755, 16.33], [-2.304, 7.859, 16.332], [-3.403, 5.625, 16.33], [-4.536, 3.387, 16.33], [1.09, 3.415, 16.329], [1.034, 9.001, 16.335], [-1.208, 10.098, 16.338], [-0.048, 1.191, 16.337], [-0.061, 6.755, 16.348], [-6.761, 4.523, 16.356], [-4.524, 8.993, 16.359], [-7.315, 6.204, 18.354], [-1.738, 11.776, 18.352], [-2.844, 3.948, 18.337], [2.728, 9.56, 18.338], [-5.092, 10.681, 18.346], [-3.963, 7.3, 18.355], [-0.624, 8.433, 18.354], [0.506, 5.077, 18.344], [-0.614, 2.848, 18.946], [-3.972, 12.906, 18.942], [-5.082, 5.074, 18.941], [0.495, 10.665, 18.948], [1.613, 7.32, 18.94], [-6.194, 8.436, 18.939], [-2.861, 9.547, 18.938], [-1.732, 6.19, 18.942], [-0.057, 1.173, 20.539], [-3.41, 11.225, 20.532], [-4.525, 3.405, 20.54], [1.059, 8.991, 20.539], [2.177, 5.641, 20.533], [-5.64, 6.755, 20.532], [-2.292, 7.872, 20.532], [-1.173, 4.521, 20.539], [-2.29, 2.289, 21.155], [3.294, 7.875, 21.154], [-6.758, 4.522, 21.154], [-1.175, 10.107, 21.155], [-0.057, 6.756, 21.154], [1.062, 3.406, 21.154], [-4.524, 8.991, 21.154], [-3.406, 5.638, 21.154], [2.735, 9.551, 23.129], [-5.084, 10.668, 23.128], [-1.733, 11.784, 23.13], [-0.616, 8.434, 23.129], [0.501, 5.082, 23.128], [-7.318, 6.199, 23.128], [-3.967, 7.316, 23.13], [-2.85, 3.966, 23.13], [-0.616, 2.848, 23.152], [-3.967, 12.899, 23.152], [-5.084, 5.082, 23.151], [0.5, 10.666, 23.152], [1.617, 7.315, 23.15], [-6.201, 8.432, 23.15], [-2.85, 9.549, 23.151], [-1.734, 6.199, 23.152], [-0.058, 1.17, 25.126], [-3.406, 11.221, 25.126], [-4.525, 3.405, 25.126], [1.061, 8.987, 25.126], [2.176, 5.638, 25.124], [-5.643, 6.754, 25.126], [-2.291, 7.874, 25.128], [-1.176, 4.52, 25.125], [-2.292, 2.287, 25.753], [3.294, 7.872, 25.745], [-6.759, 4.521, 25.753], [-1.172, 10.108, 25.753], [-0.058, 6.756, 25.746], [1.058, 3.403, 25.746], [-4.526, 8.988, 25.743], [-3.41, 5.639, 25.752], [2.74, 9.542, 27.342], [-5.081, 10.662, 27.333], [-1.721, 11.784, 27.35], [-0.61, 8.429, 27.343], [0.499, 5.079, 27.334], [-7.322, 6.197, 27.342], [-3.967, 7.319, 27.342], [-2.856, 3.962, 27.347], [0.516, 10.66, 27.934], [1.627, 7.302, 27.94], [-3.962, 12.891, 27.926], [-2.847, 9.558, 27.937], [-1.73, 6.188, 27.923], [-0.622, 2.85, 27.93], [-6.211, 8.436, 27.93], [-5.085, 5.088, 27.936]]}, "structure_relaxed_in_r2scan": {"lattice_angstrom": [[4.468, 8.936, 0.0], [-8.936, 4.468, 0.0], [2.19, -1.299, 45.969]], "species": ["Si", "Si", "Si", "Si", "Si", "Si", "Si", "Si", "Si", "Si", "Si", "Si", "Si", "Si", "Si", "Si", "Ti", "Ti", "Ti", "Ti", "Ti", "Ti", "Ti", "Ti", "Si", "Te", "Te", "Te", "Te", "Te", "Cd", "Cd", "Cd", "Cd", "Cd", "Te", "Te", "Te", "Te", "Te", "Zn", "Zn", "Zn", "Zn", "Zn", "Te", "Te", "Te", "Te", "Te", "Cd", "Cd", "Cd", "Cd", "Cd", "Te", "Te", "Te", "Te", "Te", "Zn", "Zn", "Zn", "Zn", "Zn", "Te", "Te", "Te", "Te", "Te", "Cd", "Cd", "Cd", "Cd", "Cd", "Te", "Te", "Te", "Te", "Te", "Zn", "Zn", "Zn", "Zn", "Zn", "Te", "Te", "Te", "Te", "Te", "Cd", "Cd", "Cd", "Cd", "Cd", "Te", "Te", "Te", "Te", "Te", "Zn", "Zn", "Zn", "Zn", "Te", "Te", "Te", "Te", "Te", "Te", "Ti", "Ti", "Ti", "Ti", "Ti", "Ti", "Ti", "Ti", "Si", "Si", "Si", "Si", "Si", "Si", "Si", "Si", "Si", "Si", "Si", "Si", "Si", "Si", "Si", "Si", "Ti", "Ti", "Ti", "Ti", "Ti", "Ti", "Ti", "Ti", "Si", "Si", "Si", "Si", "Si", "Si", "Si", "Si", "Si", "Si", "Si", "Si", "Si", "Si", "Si", "Si", "Ti", "Ti", "Ti", "Ti", "Ti", "Ti", "Ti", "Ti", "Si", "Si", "Si", "Si", "Si", "Si", "Si", "Si", "Si", "Si", "Si", "Si", "Si", "Si", "Si", "Si", "Ti", "Ti", "Ti", "Ti", "Ti", "Ti", "Ti", "Ti", "Si", "Si", "Si", "Si", "Si", "Si", "Si", "Si", "Si", "Si", "Si", "Si", "Si", "Si", "Si", "Si", "Ti", "Ti", "Ti", "Ti", "Ti", "Ti", "Ti", "Ti"], "cartesian_positions_angstrom": [[-4.48, 9.178, -16.056], [2.21, 5.836, -16.05], [-2.256, 2.463, -16.044], [-2.259, 8.041, -16.029], [-1.159, 4.706, -16.023], [1.087, 3.591, -16.018], [-3.394, 5.814, -16.022], [3.361, 8.059, -16.02], [-3.339, 11.408, -16.017], [1.118, 9.161, -16.017], [-0.026, 6.931, -15.993], [-1.118, 10.284, -16.007], [-5.618, 6.943, -16.01], [-6.701, 4.707, -16.003], [0.001, 1.356, -16.01], [-4.489, 3.575, -15.996], [-6.14, 8.694, -14.14], [-0.652, 3.028, -14.122], [-2.829, 9.698, -14.119], [0.598, 10.817, -14.094], [-5.078, 5.248, -14.076], [-3.846, 13.104, -14.078], [-1.741, 6.366, -14.044], [1.698, 7.464, -14.028], [-4.985, 10.912, -13.505], [-4.054, 7.549, -12.781], [0.559, 5.072, -12.732], [2.906, 9.675, -12.698], [-0.623, 8.701, -12.686], [-2.94, 4.157, -12.622], [-7.122, 6.015, -11.893], [-2.151, 11.898, -11.938], [2.405, 6.915, -11.072], [-2.248, 6.534, -10.548], [-2.248, 2.286, -10.251], [-4.269, 11.159, -9.44], [-0.329, 11.206, -9.365], [0.306, 2.248, -9.334], [-4.71, 6.629, -9.267], [0.159, 6.745, -9.198], [-4.486, 4.455, -7.815], [-4.468, 8.923, -7.896], [0.02, -0.063, -7.884], [0.036, 4.473, -7.792], [-0.028, 9.013, -7.803], [-6.702, 4.468, -6.376], [2.234, 4.468, -6.376], [2.234, 8.936, -6.376], [-2.234, 4.468, -6.376], [-2.234, 8.936, -6.376], [-2.234, 11.169, -4.653], [-6.702, 6.702, -4.653], [2.234, 6.702, -4.653], [-2.234, 2.234, -4.653], [-2.234, 6.702, -4.653], [0.0, 11.169, -2.929], [-4.468, 6.702, -2.929], [-4.468, 11.169, -2.929], [0.0, 2.234, -2.929], [0.0, 6.702, -2.929], [-4.468, 4.468, -1.464], [-4.468, 8.936, -1.464], [0.0, 0.0, -1.464], [0.0, 4.468, -1.464], [0.0, 8.936, -1.464], [-6.702, 4.468, 0.0], [2.234, 4.468, 0.0], [2.234, 8.936, 0.0], [-2.234, 4.468, 0.0], [-2.234, 8.936, 0.0], [-2.234, 11.169, 1.724], [-6.702, 6.702, 1.724], [2.234, 6.702, 1.724], [-2.234, 2.234, 1.724], [-2.234, 6.702, 1.724], [0.0, 11.169, 3.447], [-4.468, 6.702, 3.447], [-4.468, 11.169, 3.447], [0.0, 2.234, 3.447], [0.0, 6.702, 3.447], [-4.468, 4.468, 4.912], [-4.468, 8.936, 4.912], [0.0, 0.0, 4.912], [0.0, 4.468, 4.912], [0.0, 8.936, 4.912], [-6.702, 4.468, 6.376], [2.234, 4.468, 6.376], [2.234, 8.936, 6.376], [-2.234, 4.468, 6.376], [-2.234, 8.936, 6.376], [-2.322, 11.147, 8.208], [-6.733, 6.709, 8.121], [2.357, 6.688, 8.124], [-2.219, 2.23, 8.067], [-2.225, 6.706, 8.067], [0.023, 7.044, 9.661], [0.025, 10.877, 9.767], [-0.02, 2.188, 9.836], [-4.524, 11.33, 10.027], [-4.396, 6.79, 10.004], [0.122, 4.641, 10.291], [-4.167, 4.315, 10.468], [-4.775, 10.206, 12.412], [-4.061, 7.536, 12.713], [2.746, 9.441, 12.989], [-2.88, 4.08, 12.961], [-0.82, 8.381, 13.001], [-1.893, 11.728, 13.032], [-7.135, 6.253, 13.04], [0.68, 5.098, 13.027], [0.438, 10.631, 14.351], [-0.56, 2.838, 14.356], [1.565, 7.356, 14.397], [-6.112, 8.46, 14.398], [-3.964, 12.956, 14.402], [-1.704, 6.178, 14.405], [-2.917, 9.524, 14.409], [-5.088, 5.034, 14.412], [-2.295, 2.287, 16.294], [2.192, 5.658, 16.321], [-3.438, 11.231, 16.33], [-1.157, 4.509, 16.325], [3.284, 7.883, 16.322], [-5.619, 6.752, 16.337], [-2.307, 7.856, 16.337], [-3.405, 5.629, 16.327], [-4.536, 3.386, 16.333], [1.092, 3.415, 16.33], [1.032, 8.998, 16.336], [-1.21, 10.097, 16.338], [-0.049, 1.19, 16.339], [-0.062, 6.752, 16.34], [-6.759, 4.522, 16.345], [-4.526, 8.993, 16.348], [-7.315, 6.204, 18.365], [-1.74, 11.776, 18.365], [-2.847, 3.952, 18.349], [2.728, 9.556, 18.351], [-5.09, 10.674, 18.37], [-3.966, 7.307, 18.375], [-0.626, 8.433, 18.366], [0.505, 5.075, 18.36], [-0.614, 2.847, 18.935], [-3.971, 12.901, 18.936], [-5.084, 5.077, 18.937], [0.494, 10.663, 18.936], [1.614, 7.315, 18.937], [-6.199, 8.433, 18.936], [-2.857, 9.548, 18.937], [-1.734, 6.193, 18.937], [-0.06, 1.172, 20.527], [-3.412, 11.225, 20.528], [-4.528, 3.403, 20.527], [1.056, 8.99, 20.527], [2.174, 5.639, 20.528], [-5.643, 6.756, 20.529], [-2.294, 7.872, 20.529], [-1.175, 4.52, 20.526], [-2.293, 2.287, 21.144], [3.289, 7.875, 21.147], [-6.761, 4.523, 21.148], [-1.176, 10.106, 21.149], [-0.06, 6.755, 21.149], [1.057, 3.404, 21.15], [-4.528, 8.99, 21.151], [-3.409, 5.636, 21.147], [2.732, 9.548, 23.134], [-5.086, 10.666, 23.13], [-1.736, 11.782, 23.131], [-0.619, 8.432, 23.133], [0.498, 5.08, 23.131], [-7.319, 6.197, 23.133], [-3.969, 7.314, 23.132], [-2.851, 3.963, 23.132], [-0.618, 2.845, 23.144], [-3.969, 12.899, 23.142], [-5.085, 5.08, 23.145], [0.498, 10.664, 23.145], [1.616, 7.314, 23.144], [-6.204, 8.43, 23.144], [-2.852, 9.548, 23.144], [-1.736, 6.197, 23.144], [-0.06, 1.169, 25.128], [-3.41, 11.223, 25.128], [-4.526, 3.404, 25.127], [1.058, 8.987, 25.131], [2.173, 5.639, 25.133], [-5.645, 6.757, 25.132], [-2.294, 7.873, 25.13], [-1.178, 4.52, 25.129], [-2.294, 2.287, 25.75], [3.292, 7.873, 25.746], [-6.76, 4.521, 25.748], [-1.175, 10.107, 25.747], [-0.062, 6.754, 25.747], [1.056, 3.403, 25.75], [-4.526, 8.99, 25.742], [-3.411, 5.637, 25.751], [2.734, 9.545, 27.343], [-5.083, 10.664, 27.333], [-1.727, 11.783, 27.341], [-0.615, 8.43, 27.34], [0.492, 5.078, 27.338], [-7.322, 6.196, 27.343], [-3.971, 7.318, 27.339], [-2.855, 3.961, 27.344], [0.507, 10.663, 27.908], [1.62, 7.304, 27.929], [-3.965, 12.89, 27.909], [-2.849, 9.559, 27.914], [-1.737, 6.189, 27.904], [-0.625, 2.849, 27.911], [-6.214, 8.439, 27.913], [-5.085, 5.082, 27.912]]}}, {"contact_face": "(110)", "contact_strains_percent": [1.1, -0.9], "area_angstrom2": 99.8, "formula": "Cd20Si65Te47Ti40Zn20", "electron_barrier_eV": 0.64, "hole_barrier_eV": 0.84, "interface_energy_J_per_m2": 0.87, "rough_electron_barriers_at_the_semiconductors_upper_and_lower_faces_from_the_field_in_its_middle_eV": [0.77, 0.5], "k_mesh": [4, 4, 1], "largest_force_eV_per_angstrom": 0.048, "relaxation_settled": true, "thickest_mixed_layer_angstrom": 0.0, "contact_atoms": 105, "contact_atoms_over_3.6_angstrom_from_the_semiconductors": 79, "structure_from_the_learned_potential": {"lattice_angstrom": [[4.468, 8.936, 0.0], [-8.936, 4.468, 0.0], [2.737, 3.798, 43.22]], "species": ["Si", "Si", "Si", "Si", "Si", "Si", "Si", "Si", "Si", "Si", "Si", "Si", "Si", "Si", "Si", "Si", "Ti", "Ti", "Ti", "Ti", "Ti", "Ti", "Ti", "Ti", "Si", "Te", "Te", "Te", "Te", "Te", "Te", "Cd", "Cd", "Cd", "Cd", "Cd", "Te", "Te", "Te", "Te", "Te", "Zn", "Zn", "Zn", "Zn", "Zn", "Te", "Te", "Te", "Te", "Te", "Cd", "Cd", "Cd", "Cd", "Cd", "Te", "Te", "Te", "Te", "Te", "Zn", "Zn", "Zn", "Zn", "Zn", "Te", "Te", "Te", "Te", "Te", "Cd", "Cd", "Cd", "Cd", "Cd", "Te", "Te", "Te", "Te", "Te", "Zn", "Zn", "Zn", "Zn", "Zn", "Te", "Te", "Te", "Te", "Te", "Cd", "Cd", "Cd", "Cd", "Cd", "Te", "Te", "Te", "Te", "Te", "Zn", "Zn", "Zn", "Zn", "Te", "Te", "Te", "Te", "Te", "Te", "Zn", "Ti", "Ti", "Ti", "Ti", "Ti", "Ti", "Ti", "Ti", "Si", "Si", "Si", "Si", "Si", "Si", "Si", "Si", "Si", "Si", "Si", "Si", "Si", "Si", "Si", "Si", "Ti", "Ti", "Ti", "Ti", "Ti", "Ti", "Ti", "Ti", "Si", "Si", "Si", "Si", "Si", "Si", "Si", "Si", "Si", "Si", "Si", "Si", "Si", "Si", "Si", "Si", "Ti", "Ti", "Ti", "Ti", "Ti", "Ti", "Ti", "Ti", "Si", "Si", "Si", "Si", "Si", "Si", "Si", "Si", "Si", "Si", "Si", "Si", "Si", "Si", "Si", "Si", "Ti", "Ti", "Ti", "Ti", "Ti", "Ti", "Ti", "Ti"], "cartesian_positions_angstrom": [[-1.022, 10.987, -17.397], [-4.356, 9.864, -17.38], [1.159, 4.257, -17.354], [-2.197, 3.148, -17.366], [-1.921, 7.932, -16.754], [1.45, 9.086, -16.759], [-5.246, 6.824, -16.7], [0.335, 1.291, -16.699], [3.615, 8.178, -16.395], [0.251, 7.067, -16.361], [-3.094, 5.876, -16.291], [-6.452, 4.776, -16.285], [-6.143, 9.686, -15.734], [-0.648, 4.053, -15.71], [-3.992, 2.943, -15.678], [-2.814, 10.869, -15.665], [-0.579, 9.508, -15.337], [-1.704, 1.685, -15.287], [-7.222, 7.356, -15.21], [-3.862, 8.427, -15.188], [2.032, 7.432, -14.586], [-1.345, 6.286, -14.561], [-8.17, 4.14, -14.504], [-4.741, 5.155, -14.484], [-4.649, 10.708, -14.119], [0.901, 5.19, -13.37], [-5.378, 7.406, -13.106], [-1.656, 8.599, -12.98], [-2.633, 4.544, -12.77], [3.018, 9.361, -12.8], [-6.336, 4.04, -12.435], [-3.363, 10.652, -11.826], [2.16, 6.84, -11.268], [-2.235, 6.569, -10.866], [-2.401, 2.367, -10.854], [-6.692, 6.244, -10.726], [-4.6, 11.148, -9.381], [0.064, 6.76, -9.317], [-0.258, 11.14, -9.405], [-0.051, 2.307, -9.287], [-4.431, 6.682, -9.15], [-4.455, 4.319, -7.839], [-4.475, 8.969, -7.801], [-0.004, 0.028, -7.836], [0.017, 4.545, -7.806], [0.012, 9.039, -7.855], [-6.702, 4.468, -6.376], [2.234, 4.468, -6.376], [2.234, 8.936, -6.376], [-2.234, 4.468, -6.376], [-2.234, 8.936, -6.376], [-2.234, 11.169, -4.653], [-6.702, 6.702, -4.653], [2.234, 6.702, -4.653], [-2.234, 2.234, -4.653], [-2.234, 6.702, -4.653], [0.0, 11.169, -2.929], [-4.468, 6.702, -2.929], [-4.468, 11.169, -2.929], [0.0, 2.234, -2.929], [0.0, 6.702, -2.929], [-4.468, 4.468, -1.464], [-4.468, 8.936, -1.464], [0.0, 0.0, -1.464], [0.0, 4.468, -1.464], [0.0, 8.936, -1.464], [-6.702, 4.468, 0.0], [2.234, 4.468, 0.0], [2.234, 8.936, 0.0], [-2.234, 4.468, 0.0], [-2.234, 8.936, 0.0], [-2.234, 11.169, 1.724], [-6.702, 6.702, 1.724], [2.234, 6.702, 1.724], [-2.234, 2.234, 1.724], [-2.234, 6.702, 1.724], [0.0, 11.169, 3.447], [-4.468, 6.702, 3.447], [-4.468, 11.169, 3.447], [0.0, 2.234, 3.447], [0.0, 6.702, 3.447], [-4.468, 4.468, 4.912], [-4.468, 8.936, 4.912], [0.0, 0.0, 4.912], [0.0, 4.468, 4.912], [0.0, 8.936, 4.912], [-6.702, 4.468, 6.376], [2.234, 4.468, 6.376], [2.234, 8.936, 6.376], [-2.234, 4.468, 6.376], [-2.234, 8.936, 6.376], [-2.125, 11.175, 8.061], [-6.916, 6.706, 8.13], [2.084, 6.707, 8.101], [-2.043, 2.232, 8.091], [-2.104, 6.702, 8.08], [-4.489, 6.701, 9.665], [-4.448, 11.112, 9.684], [-0.029, 6.5, 9.911], [-4.347, 2.259, 9.792], [-0.045, 2.331, 10.058], [-0.074, 8.809, 11.034], [0.018, -0.057, 11.038], [-4.21, 8.882, 11.07], [-4.453, 4.526, 11.183], [2.228, 8.101, 12.658], [-2.094, 9.542, 12.643], [-6.713, 4.601, 12.716], [-2.537, 5.674, 12.913], [-5.851, 8.872, 13.186], [-3.416, 2.358, 13.529], [-0.155, 3.364, 13.655], [-0.017, 8.888, 14.43], [-3.442, 7.801, 14.434], [-1.222, 1.01, 14.49], [-6.759, 6.659, 14.52], [2.487, 6.772, 15.083], [-4.207, 4.611, 15.094], [-3.054, 12.383, 15.164], [-0.951, 5.7, 15.204], [1.312, 4.451, 15.575], [-4.125, 10.046, 15.594], [-0.859, 11.106, 15.624], [-1.894, 3.332, 15.642], [-1.696, 8.181, 16.209], [0.531, 1.454, 16.232], [-5.042, 7.073, 16.257], [1.658, 9.267, 16.277], [0.476, 7.239, 16.592], [3.83, 8.335, 16.597], [-6.227, 5.032, 16.634], [-2.899, 6.153, 16.662], [-5.966, 9.833, 17.219], [-3.761, 3.149, 17.253], [-2.637, 10.959, 17.298], [-0.389, 4.283, 17.32], [-0.338, 9.69, 17.814], [-3.689, 8.578, 17.817], [-1.465, 1.866, 17.805], [-7.049, 7.452, 17.804], [-1.147, 6.531, 18.497], [-4.507, 5.405, 18.504], [2.203, 7.632, 18.479], [-7.853, 4.287, 18.494], [1.148, 5.264, 18.999], [-2.227, 4.143, 19.008], [-4.461, 10.843, 18.996], [-5.568, 3.028, 19.007], [0.261, 2.282, 19.659], [1.384, 10.1, 19.662], [-5.323, 7.864, 19.661], [-1.966, 8.982, 19.664], [-6.515, 5.844, 20.049], [3.545, 9.191, 20.045], [-3.158, 6.963, 20.048], [0.199, 8.077, 20.044], [-2.916, 11.811, 20.707], [2.679, 6.231, 20.705], [-4.031, 3.989, 20.709], [-0.67, 5.109, 20.699], [-0.626, 10.538, 21.202], [-3.977, 9.422, 21.2], [-1.742, 2.72, 21.205], [1.61, 3.838, 21.202], [-1.428, 7.368, 21.902], [-4.783, 6.251, 21.905], [1.921, 8.485, 21.911], [-8.136, 5.132, 21.913], [0.858, 6.102, 22.408], [-2.492, 4.988, 22.404], [-4.73, 11.687, 22.426], [-5.854, 3.867, 22.417], [-0.016, 3.128, 23.067], [-3.372, 2.007, 23.065], [-5.6, 8.721, 23.065], [-2.256, 9.839, 23.064], [-6.787, 6.695, 23.45], [-1.208, 1.107, 23.453], [-3.437, 7.815, 23.441], [-0.096, 8.924, 23.45], [-3.187, 12.65, 24.133], [2.394, 7.065, 24.124], [-4.302, 4.838, 24.104], [-0.956, 5.952, 24.104], [-0.912, 11.377, 24.62], [-4.249, 10.269, 24.634], [-2.029, 3.56, 24.612], [1.337, 4.688, 24.612], [-1.726, 8.217, 25.308], [-5.053, 7.11, 25.289], [1.627, 9.322, 25.303], [0.529, 1.505, 25.301]]}, "structure_relaxed_in_r2scan": {"lattice_angstrom": [[4.468, 8.936, 0.0], [-8.936, 4.468, 0.0], [2.769, 3.796, 43.239]], "species": ["Si", "Si", "Si", "Si", "Si", "Si", "Si", "Si", "Si", "Si", "Si", "Si", "Si", "Si", "Si", "Si", "Ti", "Ti", "Ti", "Ti", "Ti", "Ti", "Ti", "Ti", "Si", "Te", "Te", "Te", "Te", "Te", "Te", "Cd", "Cd", "Cd", "Cd", "Cd", "Te", "Te", "Te", "Te", "Te", "Zn", "Zn", "Zn", "Zn", "Zn", "Te", "Te", "Te", "Te", "Te", "Cd", "Cd", "Cd", "Cd", "Cd", "Te", "Te", "Te", "Te", "Te", "Zn", "Zn", "Zn", "Zn", "Zn", "Te", "Te", "Te", "Te", "Te", "Cd", "Cd", "Cd", "Cd", "Cd", "Te", "Te", "Te", "Te", "Te", "Zn", "Zn", "Zn", "Zn", "Zn", "Te", "Te", "Te", "Te", "Te", "Cd", "Cd", "Cd", "Cd", "Cd", "Te", "Te", "Te", "Te", "Te", "Zn", "Zn", "Zn", "Zn", "Te", "Te", "Te", "Te", "Te", "Te", "Zn", "Ti", "Ti", "Ti", "Ti", "Ti", "Ti", "Ti", "Ti", "Si", "Si", "Si", "Si", "Si", "Si", "Si", "Si", "Si", "Si", "Si", "Si", "Si", "Si", "Si", "Si", "Ti", "Ti", "Ti", "Ti", "Ti", "Ti", "Ti", "Ti", "Si", "Si", "Si", "Si", "Si", "Si", "Si", "Si", "Si", "Si", "Si", "Si", "Si", "Si", "Si", "Si", "Ti", "Ti", "Ti", "Ti", "Ti", "Ti", "Ti", "Ti", "Si", "Si", "Si", "Si", "Si", "Si", "Si", "Si", "Si", "Si", "Si", "Si", "Si", "Si", "Si", "Si", "Ti", "Ti", "Ti", "Ti", "Ti", "Ti", "Ti", "Ti"], "cartesian_positions_angstrom": [[-1.078, 10.996, -17.39], [-4.395, 9.861, -17.363], [1.129, 4.255, -17.326], [-2.236, 3.161, -17.38], [-1.96, 7.929, -16.733], [1.403, 9.089, -16.737], [-5.277, 6.813, -16.7], [0.306, 1.291, -16.701], [3.556, 8.201, -16.369], [0.21, 7.093, -16.324], [-3.13, 5.888, -16.291], [-6.486, 4.774, -16.274], [-6.192, 9.687, -15.694], [-0.704, 4.051, -15.672], [-4.022, 2.964, -15.682], [-2.837, 10.872, -15.636], [-0.612, 9.537, -15.336], [-1.75, 1.684, -15.317], [-7.256, 7.328, -15.21], [-3.928, 8.451, -15.196], [1.996, 7.444, -14.496], [-1.425, 6.306, -14.557], [-8.184, 4.141, -14.517], [-4.782, 5.19, -14.49], [-4.696, 10.706, -14.084], [0.796, 5.11, -13.474], [-5.391, 7.426, -13.083], [-1.349, 8.605, -12.872], [-2.694, 4.612, -12.688], [3.084, 9.488, -12.853], [-6.387, 4.051, -12.434], [-3.222, 10.547, -11.852], [2.22, 6.864, -11.433], [-2.225, 6.562, -10.778], [-2.407, 2.42, -10.852], [-6.691, 6.207, -10.688], [-4.577, 11.131, -9.444], [0.134, 6.746, -9.341], [-0.259, 11.13, -9.389], [-0.06, 2.309, -9.274], [-4.45, 6.689, -9.102], [-4.452, 4.306, -7.832], [-4.482, 9.008, -7.814], [-0.006, 0.005, -7.86], [0.019, 4.563, -7.815], [0.018, 9.012, -7.868], [-6.702, 4.468, -6.376], [2.234, 4.468, -6.376], [2.234, 8.936, -6.376], [-2.234, 4.468, -6.376], [-2.234, 8.936, -6.376], [-2.234, 11.169, -4.653], [-6.702, 6.702, -4.653], [2.234, 6.702, -4.653], [-2.234, 2.234, -4.653], [-2.234, 6.702, -4.653], [0.0, 11.169, -2.929], [-4.468, 6.702, -2.929], [-4.468, 11.169, -2.929], [0.0, 2.234, -2.929], [0.0, 6.702, -2.929], [-4.468, 4.468, -1.464], [-4.468, 8.936, -1.464], [0.0, 0.0, -1.464], [0.0, 4.468, -1.464], [0.0, 8.936, -1.464], [-6.702, 4.468, 0.0], [2.234, 4.468, 0.0], [2.234, 8.936, 0.0], [-2.234, 4.468, 0.0], [-2.234, 8.936, 0.0], [-2.234, 11.169, 1.724], [-6.702, 6.702, 1.724], [2.234, 6.702, 1.724], [-2.234, 2.234, 1.724], [-2.234, 6.702, 1.724], [0.0, 11.169, 3.447], [-4.468, 6.702, 3.447], [-4.468, 11.169, 3.447], [0.0, 2.234, 3.447], [0.0, 6.702, 3.447], [-4.468, 4.468, 4.912], [-4.468, 8.936, 4.912], [0.0, 0.0, 4.912], [0.0, 4.468, 4.912], [0.0, 8.936, 4.912], [-6.702, 4.468, 6.376], [2.234, 4.468, 6.376], [2.234, 8.936, 6.376], [-2.234, 4.468, 6.376], [-2.234, 8.936, 6.376], [-2.113, 11.175, 8.08], [-6.934, 6.702, 8.112], [2.094, 6.711, 8.09], [-2.042, 2.233, 8.098], [-2.098, 6.701, 8.085], [-4.503, 6.703, 9.644], [-4.448, 11.118, 9.675], [-0.009, 6.487, 9.885], [-4.332, 2.273, 9.818], [-0.032, 2.343, 10.036], [-0.062, 8.786, 11.029], [0.005, -0.037, 11.014], [-4.246, 8.874, 11.06], [-4.488, 4.572, 11.175], [2.228, 8.13, 12.661], [-2.087, 9.468, 12.568], [-6.753, 4.556, 12.746], [-2.527, 5.64, 12.944], [-5.878, 8.874, 13.169], [-3.422, 2.355, 13.53], [-0.114, 3.357, 13.803], [-0.058, 8.926, 14.433], [-3.455, 7.782, 14.432], [-1.244, 1.035, 14.494], [-6.734, 6.663, 14.498], [2.482, 6.791, 15.105], [-4.214, 4.607, 15.097], [-3.051, 12.378, 15.202], [-0.953, 5.683, 15.226], [1.322, 4.457, 15.594], [-4.114, 10.049, 15.584], [-0.879, 11.101, 15.603], [-1.923, 3.337, 15.644], [-1.708, 8.185, 16.197], [0.543, 1.427, 16.224], [-5.045, 7.055, 16.244], [1.664, 9.228, 16.292], [0.458, 7.236, 16.597], [3.836, 8.328, 16.607], [-6.221, 5.024, 16.644], [-2.906, 6.17, 16.655], [-5.961, 9.829, 17.216], [-3.776, 3.154, 17.252], [-2.636, 10.961, 17.309], [-0.401, 4.278, 17.322], [-0.343, 9.689, 17.816], [-3.696, 8.575, 17.827], [-1.471, 1.871, 17.801], [-7.055, 7.459, 17.811], [-1.154, 6.538, 18.506], [-4.509, 5.415, 18.509], [2.204, 7.636, 18.485], [-7.856, 4.286, 18.51], [1.143, 5.265, 19.004], [-2.236, 4.145, 19.007], [-4.462, 10.835, 19.015], [-5.567, 3.025, 19.019], [0.259, 2.281, 19.666], [1.38, 10.106, 19.667], [-5.329, 7.865, 19.667], [-1.971, 8.986, 19.672], [-6.521, 5.856, 20.064], [3.537, 9.204, 20.06], [-3.167, 6.978, 20.062], [0.193, 8.094, 20.058], [-2.92, 11.816, 20.723], [2.671, 6.234, 20.715], [-4.04, 3.998, 20.718], [-0.682, 5.12, 20.711], [-0.627, 10.542, 21.228], [-3.983, 9.42, 21.227], [-1.752, 2.727, 21.224], [1.601, 3.843, 21.223], [-1.438, 7.379, 21.918], [-4.791, 6.262, 21.921], [1.92, 8.493, 21.926], [-8.14, 5.136, 21.932], [0.85, 6.109, 22.43], [-2.503, 4.991, 22.424], [-4.731, 11.682, 22.45], [-5.86, 3.869, 22.442], [-0.02, 3.129, 23.088], [-3.369, 2.006, 23.087], [-5.61, 8.718, 23.088], [-2.258, 9.834, 23.084], [-6.8, 6.7, 23.483], [-1.21, 1.117, 23.487], [-3.45, 7.822, 23.472], [-0.095, 8.935, 23.479], [-3.194, 12.657, 24.172], [2.391, 7.078, 24.147], [-4.316, 4.842, 24.136], [-0.968, 5.96, 24.127], [-0.914, 11.379, 24.646], [-4.258, 10.268, 24.667], [-2.036, 3.57, 24.647], [1.322, 4.7, 24.644], [-1.736, 8.237, 25.322], [-5.073, 7.118, 25.326], [1.64, 9.338, 25.336], [0.513, 1.511, 25.356]]}}], "notes_on_the_results": {"notes": ["in cells 1 and 2 the two interfaces together are rich in the semiconductor's anions, as the search could choose among a face's endings and add atoms; a real contact with fewer to draw on could have another barrier", "the search could add or remove atoms at the chemical potentials given, as if from a reservoir, and the interface energy includes what that gained; had the two crystals been their only source, with pure elements left over or the alloy's proportions shifted, the same cells would give 1.58 J/m², or less if those elements reacted in turn", "along (001) this ordered alloy is a stack of pure planes, and the search tried only three of each face's four endings, so which parent compound's layer meets the contact, and a surplus of up to a plane, may come from that limit or from only a slight preference"]}, "run_times": ["structure search with the learned potential PET-MAD, 3 runs (192 to 214 atoms): 1,340 to 1,719 s each on 16 vCPUs (AMD EPYC).", "r²SCAN relaxation in our DFT code (214 atoms): 283 s on 60 vCPUs (Intel Xeon).", "r²SCAN single point in our DFT code (214 atoms): 1,192 s on 60 vCPUs (AMD EPYC).", "r²SCAN relaxation in our DFT code (192 atoms): 552 s on 16 vCPUs (AMD EPYC).", "r²SCAN single point in our DFT code (192 atoms): 291 s on 60 vCPUs (Intel Xeon)."]}